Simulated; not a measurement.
{"formula": "Sc4Nb2N3S3", "space_group": "C2/c", "property": "electric field gradients and quadrupole couplings", "method": {"name": "r²SCAN", "program": "dft", "known_error": "In our tests on 74 crystals, 83 quadrupole couplings of various elements lay typically 10% from the measured ones, and within 25% four times in five, though small ones can be far off."}, "notes": ["The gradients are for atoms at rest. Vzz is the tensor's principal value of largest size. A coupling is the size of eQVzz/h, for the isotope's tabulated quadrupole moment Q (Stone, IAEA, INDC(NDS)-0833, 2021). A site's number counts its element's sites in the structure's order."], "caution": "Some of these results are doubtful; see the notes after them.", "values": {"sites": {"Sc1": {"Vzz_1e21_V_per_m2": 0.28, "asymmetry": 0.65, "isotope": "45Sc", "quadrupole_coupling_size_MHz": 1.51, "highest_NQR_line_MHz": 0.31}, "Sc2": {"Vzz_1e21_V_per_m2": 0.38, "asymmetry": 0.67, "isotope": "45Sc", "quadrupole_coupling_size_MHz": 2.03, "highest_NQR_line_MHz": 0.415}, "Nb": {"Vzz_1e21_V_per_m2": 2.17, "asymmetry": 0.48, "Vzz_axis": "at 75° to its shortest bond (to N)", "isotope": "93Nb", "quadrupole_coupling_size_MHz": 16.8, "highest_NQR_line_MHz": 2.75}, "N1": {"Vzz_1e21_V_per_m2": 1.4, "asymmetry": 0.57, "isotope": "14N", "quadrupole_coupling_size_MHz": 0.694, "highest_NQR_line_MHz": 0.619}, "N2": {"Vzz_1e21_V_per_m2": -0.67, "asymmetry": 0.72, "isotope": "14N", "quadrupole_coupling_size_MHz": 0.333, "highest_NQR_line_MHz": 0.309}, "S1": {"Vzz_1e21_V_per_m2": -3.87, "asymmetry": 0.91, "isotope": "33S", "quadrupole_coupling_size_MHz": 6.5, "highest_NQR_line_MHz": 3.68}, "S2": {"Vzz_1e21_V_per_m2": 3.68, "asymmetry": 0.91, "isotope": "33S", "quadrupole_coupling_size_MHz": 6.18, "highest_NQR_line_MHz": 3.49}}}, "structure": {"cell": {"a": 9.966, "b": 5.811, "c": 12, "beta": 105.77}, "sites": [["Sc", "8f", 0.1163, 0.0866, 0.1007], ["Sc", "8f", 0.2186, 0.0817, 0.3993], ["Nb", "8f", 0.0479, 0.4235, 0.9099], ["N", "4c", 0.25, 0.25, 0], ["N", "8f", 0.0879, 0.2357, 0.5002], ["S", "4e", 0, 0.903, 0.25], ["S", "8f", 0.1604, 0.4203, 0.2513]], "relaxed_in": "r²SCAN", "starting_structure": "a calculated one from the Open Quantum Materials Database"}, "ground_state": {"method": "r²SCAN", "program": "dft", "energy_above_hull_meV_per_atom": 121, "magnetic_order": "none"}, "notes_on_the_results": {"notes": ["By Löwdin's projections, Nb's d orbitals hold 4.13 electrons, and dxy + dx²−y² − (dxz + dyz)/2 − dz² is +0.04, with z along the axis of Vzz. These counts move charge from anions to cations, so they compare only between sites with like neighbours, and to about 0.03 electron. A positive imbalance makes Vzz more positive, but uneven p orbitals, which aren't counted, often outweigh it.", "At Sc1, Sc2, N1, N2, S1 and S2, a coarser mesh of k-points may change the gradient by up to a quarter, or by 0.04 × 10²¹ V/m² where it is small.", "Where the asymmetry is near 1, Vzz's sign and axis say little."]}, "run_times": {"this_property": ["r²SCAN single point with electric field gradients, 2 runs (24 atoms): 20 s (288 k-points) and 44 s (605 k-points) on 16 vCPUs (Intel Xeon).", "r²SCAN single point (24 atoms, 288 k-points): 36 s on 16 vCPUs (Intel Xeon).", "Together these used 27 vCPU-minutes."]}}